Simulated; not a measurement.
{"formula": "ZrTi7N8", "space_group": "Fm-3m", "property": "surface energy and work function", "of": {"face": "(1 1 0)", "termination": "half a plane of Ti4N4, with ZrTi3N4 at 1.50 Å beneath it as cut"}, "method": {"name": "r²SCAN on a slab", "program": "dft", "known_error": "In our r²SCAN tests, work functions were 0.2 eV too low on average and up to 0.7 (37 faces of 16 crystals), and five elements' mean surface energies within 21% of measurement; compounds' are untested."}, "notes": ["The surface stress is rough: in our test on one face of a metal, it went from 0.8 to 1.9 N/m with the mesh and the thickness.", "The cut leaves half of one plane on each side, and a face that ends in a whole plane can have very different values.", "The cut breaks 42.4 Ti–Ti (3.03 Å), 30.8 Ti–N (2.14 Å), 11.6 Zr–Ti (3.03 Å) and 7.7 Zr–N (2.19 Å) bonds per nm², for the two new faces together.", "The slab is bare and stoichiometric. A learned potential (PET-OMat) chose its cut and starting positions, from which r²SCAN relaxed it. A reconstruction may have been missed, and no other thickness was tried."], "values": {"surface_energy_J_per_m2": 2.92, "work_function_eV": 3.6, "tensile_surface_stress_averaged_over_directions_N_per_m": 0.0, "outer_atoms_move_out_from_slab_middle_A": {"N": -0.15, "Ti": -0.27}}, "structure": {"cell": {"a": 8.569}, "sites": [["Zr", "4a", 0, 0, 0], ["Ti", "4b", 0.5, 0.5, 0.5], ["Ti", "24d", 0, 0.25, 0.25], ["N", "8c", 0.25, 0.25, 0.25], ["N", "24e", 0.2561, 0, 0]], "relaxed_in": "r²SCAN", "starting_structure": "an ordered model of a disordered alloy, made by putting other elements into a structure from the Materials Project or the Crystallography Open Database and relaxing it with the learned potential PET-OMat", "slab": {"atoms": 64, "thickness_A": 12.1, "surface_cell": {"a": 6.06, "b": 8.57, "gamma": 90.0}}}, "ground_state": {"method": "r²SCAN", "program": "dft", "energy_above_hull_meV_per_atom": 33, "magnetic_order": "none"}, "notes_on_the_results": {"notes": ["Another cut of this face gives 2.89 J/m², as the mean of its two sides."]}, "run_times": {"this_property": ["The learned potential PET-OMat, first guess at the structure, which DFT may not use (16 atoms): 7 s on 4 vCPUs (Intel Xeon).", "The learned potential PET-OMat, screening and relaxations of candidate slabs, 4 runs: from 39 s (at most 112 atoms, 1 face) to 1.8 min (at most 112 atoms, 7 faces) on 16 vCPUs, summing to 4.5 min.", "r²SCAN relaxation in a fixed cell, 4 runs (cell with vacuum): from 30 s (48 atoms, 36 k-points, 5 steps) to 86 s (64 atoms, 30 k-points, 6 steps) on 16 vCPUs (AMD EPYC), summing to 4.1 min.", "r²SCAN single point, 4 runs (cell with vacuum): from 26 s to 1.9 min (both of those: 48 atoms, 81 k-points) on 16 vCPUs (AMD EPYC), summing to 4.4 min.", "r²SCAN single point, 3 runs (16 atoms): from 80 s (1,134 k-points) to 3.0 min (1,386 k-points) on 4 vCPUs (AMD EPYC), summing to 5.8 min.", "Together these used 3.9 vCPU-hours.", "These runs were for 4 cuts of its faces together."]}}